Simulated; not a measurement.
{"formula": "NO3Br", "space_group": "P2_12_12_1", "property": "electronic permittivity and Born charges", "method": {"name": "HSE06 perturbation theory, with the ions held, on the structure from r²SCAN+rVV10", "program": "dft", "known_error": "In our tests of HSE06 on 19 crystals without moments, the electronic permittivity was typically 2% from the measured one, and at worst 35% too low."}, "notes": ["The indices and the reflectance, at normal incidence, hold well below the gap and above the vibrations, and the polarisability is by Clausius and Mossotti's relation. A single permittivity is a mean over directions, and the single index and the reflectance follow from the mean electronic permittivity. The principal indices are listed lowest first, and the birefringence is their spread.", "Tensors have x along a and y in the plane of a and b, and a Born tensor is that of the atom at its site's listed position, with a row for each direction of the field. An element's sites are numbered in the structure's order.", "The structure's stability wasn't tested in HSE06.", "The remaining notes are on the crystal's structure and ground state.", "The gap in r²SCAN+rVV10 is typically 20 to 30% too narrow, by our tests."], "caution": "Some of these results are doubtful; see the notes after them.", "values": {"electronic_permittivity": 3.27, "refractive_index": 1.81, "principal_refractive_indices": [1.513, 1.543, 2.266], "birefringence": 0.753, "reflectance_below_the_gap": 0.083, "electronic_polarisability_Å3_per_formula_unit": 7.84, "electronic_permittivity_tensor": [[2.38, 0, 0], [0, 2.29, 0], [0, 0, 5.14]], "born_charges_e": [{"site": "N", "mean": 2.5, "tensor": [[1.37, -0.66, -0.11], [-0.84, 1.13, 0], [-0.08, -0.22, 4.99]]}, {"site": "Br", "mean": 1.48, "tensor": [[0.43, -0.06, -0.42], [-0.1, 0.33, 0.28], [-1.34, 0.86, 3.69]]}, {"site": "O1", "mean": -1.75, "tensor": [[-0.56, 0.19, 0.18], [0.27, -0.44, -0.14], [0.33, -0.18, -4.24]]}, {"site": "O2", "mean": -1.44, "tensor": [[-0.41, 0.15, -0.08], [0.21, -0.37, 0.12], [-0.33, 0.51, -3.54]]}, {"site": "O3", "mean": -0.8, "tensor": [[-0.83, 0.5, 0.01], [0.6, -0.65, -0.02], [-0.05, 0, -0.91]]}]}, "structure": {"cell": {"a": 4.078, "b": 6.507, "c": 11.492}, "sites": [["N", "4a", 0.1722, 0.0131, 0.4719], ["Br", "4a", 0.2394, 0.0202, 0.2308], ["O", "4a", 0.0287, 0.0745, 0.5618], ["O", "4a", 0.0319, 0.0945, 0.3768], ["O", "4a", 0.0988, 0.1008, 0.9669]], "relaxed_in": "r²SCAN+rVV10", "starting_structure": "a calculated one from the Materials Project"}, "ground_state": {"method": "r²SCAN+rVV10", "program": "dft", "energy_above_hull_meV_per_atom": 39, "magnetic_order": "none"}, "notes_on_the_results": {"notes": ["Those differ slightly, which adds to the error of any difference between the runs, and can by itself fail a check.", "The field's k-mesh was a little too coarse. So HSE06's response is corrected by two thirds of the change that r²SCAN shows from that mesh to a converged one, since HSE06's electronic permittivity changed by about that share in our tests. Uncorrected, the mean electronic permittivity is 3.25."]}, "run_times": {"this_property": ["HSE06 single point (20 atoms, 16 k-points): 43 s on 16 vCPUs (Intel Xeon).", "HSE06 DFPT permittivity and Born charges with their ground state (20 atoms, 16 k-points): 6.7 min on 16 vCPUs (AMD EPYC).", "r²SCAN DFPT permittivity and Born charges with their ground state (20 atoms, 16 k-points): 71 s on 16 vCPUs (Intel Xeon).", "r²SCAN DFPT permittivity and Born charges with their ground state (20 atoms, 60 k-points, further k-points of its own for the field's response): 63 s on 16 vCPUs (AMD EPYC).", "Together these used 2.6 vCPU-hours."]}}